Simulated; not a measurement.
{"formula": "Sr6Au2N3Cl", "space_group": "P-3m1", "property": "refractive index and optical absorption", "method": {"name": "r²SCAN by independent particles, moved to HSE06's gap, without excitons, local fields, phonons or spin–orbit coupling", "program": "dft", "known_error": "In our tests on 54 crystals with direct gaps over 1.2 eV, it missed the refractive index measured below the gap by 3% on average, while Abbe numbers were about a quarter too high, and absorption near the edge was often only half the measured."}, "notes": ["If p, d or f levels of Au form a band edge, spin–orbit coupling mixes them, which can brighten a weak or forbidden transition, though not one that parity forbids, and can shrink the spread between polarisations.", "The onsets share the error of HSE06's gap. In our tests on 150 semiconductors to which it gave 1 to 4 eV, HSE06 missed the measured gap by 0.3 eV on average, and was up to about 1 eV too narrow in ionic ones.", "The remaining notes are on the crystal's structure and ground state.", "With spin–orbit coupling a gap in r²SCAN is usually too narrow, so it needn't be nearer the real one than the gap without."], "caution": "Some of these results are doubtful; see the notes after them.", "values": {"refractive_index_at_long_wavelengths": 2.72, "electronic_permittivity": 7.39, "refractive_index_at_589_nm": 3.29, "refractive_index_at_589_nm_by_polarisation": {"across c": 3.14, "along c": 3.57}, "birefringence_at_long_wavelengths": 0.014, "birefringence_at_589_nm": 0.431, "abbe_number": null, "onset_of_direct_absorption_at_1_per_μm_eV": 1.31, "onset_above_band_gap_eV": 0.02, "onset_of_direct_absorption_at_10_per_μm_eV": 2.31, "direct_absorption_at_589_nm_per_μm": 7.8, "efficiency_of_an_ideal_solar_cell_0.5_μm_thick_by_direct_absorption_percent": 30.8}, "structure": {"cell": {"a": 3.882, "c": 21.91}, "sites": [["Sr", "2c", 0, 0, 0.2776], ["Sr", "2d", "1/3", "2/3", 0.0617], ["Sr", "2d", "1/3", "2/3", 0.5994], ["Au", "2d", "1/3", "2/3", 0.8304], ["N", "1a", 0, 0, 0], ["N", "2d", "1/3", "2/3", 0.3401], ["Cl", "1b", 0, 0, 0.5]], "relaxed_in": "r²SCAN", "starting_structure": "a calculated one, made by putting other elements into a structure from the Materials Project or the Crystallography Open Database and relaxing it with the learned potential PET-OMat"}, "ground_state": {"method": "r²SCAN", "program": "dft", "energy_above_hull_meV_per_atom": 5, "magnetic_order": "none"}, "notes_on_the_results": {"notes": ["Every transition is moved up by 0.41 eV, which makes the least direct gap 1.29 eV, as in HSE06. That is also its band gap.", "The transition across r²SCAN's least direct gap, at M, is weak: its Kane energy 2|p|²/m is 0.23 eV, as a mean over polarisations (0.32 across c and 0.05 along c). That is summed over the 2 transitions within about 0.03 eV of the lowest. The first transition at that point whose mean Kane energy is 1 eV or more lies 1.50 eV higher.", "Some polarisation reaches 1 per μm at 1.30 eV, and at 1.63 eV all of them do, a spread of 0.33 eV. By axis, it is first reached at 1.30 eV across c and 1.63 eV along c.", "Up to 8 eV, the mean ε₂, smoothed by 0.1 eV, has peaks of 14 at 3.0 eV and 5.5 at 6.4 eV.", "Light of 589 nm lies above the direct gap, so the index there is the real part of a complex one, which we haven't tested and which can change fast with the wavelength. The mean index rises by 0.5731 from 656 to 486 nm, for an Abbe number of 4.0, which doesn't count, since the crystal absorbs at or near those wavelengths.", "Sunlight (AM1.5G) offers 36.1 mA/cm² above the band gap of 1.29 eV, of which a film 500 nm thick on a mirror, with no reflection at its front, absorbs 33.8. With only the radiative loss of a perfect absorber with that gap, a film's efficiency would be 30.8%.", "Spin–orbit coupling, which is left out, narrows the least direct gap by 0.11 eV, and may move the onsets by as much.", "The remaining notes are on the crystal's structure and ground state.", "In our tests on compounds of Rh, Ir, Pd, Pt or Au with oxygen or a halogen, so narrow a gap in r²SCAN was typically 45 to 65% narrower than HSE06's, which may itself be too wide."]}, "run_times": {"this_property": ["HSE06 single point with band energies (12 atoms, 98 k-points, bands at 4 k-points): 67 s on 16 vCPUs (Intel Xeon).", "r²SCAN single point with independent-particle optics (12 atoms, 144 k-points, 143 bands, k·p interpolation between the k-points): 60 s on 4 vCPUs (AMD EPYC).", "r²SCAN single point with independent-particle optics (12 atoms, 144 k-points, 1 k-point for the optics, 49 empty bands): 24 s on 4 vCPUs (AMD EPYC).", "Together these used 23 vCPU-minutes."]}}